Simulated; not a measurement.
{"formula": "KCuF3", "space_group": "I4/mcm", "property": "the optical frequencies, with the atoms that move in each", "method": {"name": "lattice dynamics at Γ, starting from the crystal as relaxed in rev-vdW-DF2", "program": "VASP 6.6.1", "run_in": "rev-vdW-DF2", "as_run": ["VASP calculated the vibrations at Γ from displacements in rev-vdW-DF2, for the relaxed crystal, in its magnetic order and averaged over that order's domains."], "in_general": "The harmonic frequencies at the zone centre of the primitive cell are calculated in the ground state's own method and magnetic order, for a metal or an insulator. They leave out the longitudinal shift, anharmonicity and the rest of the zone, so they can't show that a crystal is stable. Against 15 or more crystals' measurements, r²SCAN's and HSE06's highest frequency was typically 2 or 3% off, more if soft. Our DFT code gives the force constants, or VASP the forces on displaced atoms, from which our own scripts take them. The scripts impose the crystal's symmetry and the acoustic sum rule, and find the modes."}, "notes": ["VASP calculated the vibrations at Γ from displacements in rev-vdW-DF2, for the relaxed crystal, in its magnetic order and averaged over that order's domains."], "values": {"lowest_optical_vibration_at_Γ_in_cm⁻¹": 57, "highest_vibration_at_Γ_without_the_longitudinal_shift_in_cm⁻¹": 462}, "structure": {"cell": {"a": 5.834, "c": 7.897}, "sites": [["K", "4a", 0, 0, 0.25], ["Cu", "4d", 0, 0.5, 0], ["F", "4b", 0, 0.5, 0.25], ["F", "8h", 0.2331, 0.7331, 0]], "relaxed_in": "rev-vdW-DF2", "starting_structure": "a measured one from the Crystallography Open Database"}, "notes_on_the_results": {"notes": ["Optical vibrations at Γ in cm⁻¹, each with the element that has the largest share of its kinetic energy: 57 (×2, 99% F), 73 (100% F), 125 (×2, 74% K), 126 (×2, 99% K), 127 (75% K), 134 (100% K), 167 (×2, 82% F), 175 (93% F), 195 (×2, 66% Cu), 216 (100% F), 229 (71% F), 230 (×2, 63% F), 237 (×2, 100% F), 258 (100% F), 268 (100% F), 273 (93% Cu), 440 (100% F), 455 (×2, 72% F), 462 (83% F). In a polar crystal these are the transverse frequencies.", "Each element's frequency in cm⁻¹, if one of its atoms moved in every primitive cell, all in step, with the other atoms held, as a root mean square over sites and directions: K 120, Cu 238 and F 258. The root mean square of all the frequencies at Γ, with the three acoustic ones as zero, is 233 cm⁻¹."]}, "run_times": {"this_calculation": ["VASP, rev-vdW-DF2 forces in one displaced cell for Γ phonons, 24 runs (20 atoms, 150 k-points, spin-polarised): 6.4 to 21 min each on 16 vCPUs, summing to 5.3 h."]}}